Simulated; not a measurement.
{"formula": "C14H14N4O6", "space_group": "P-1", "property": "effective masses", "method": {"name": "r²SCAN+rVV10 without spin–orbit coupling or phonons, as the bare bands' conductivity masses, averaged over each edge's carriers at 300 K", "program": "The DFT code and BoltzTraP2 26.3.1"}, "notes": ["A carrier's mass is the harmonic mean over directions.", "The distance to the next band is the least at one k-point, among the states within 0.1 eV of the edge.", "A density-of-states mass gives the effective density of states at 300 K, and can lie under the conductivity mass where a band isn't parabolic.", "Values are capped at 50 mₑ. A heavier mass is only rough, and the interpolation's noise can make it far too light.", "Coordinates of k are in the reciprocal axes of the conventional cell."], "caution": "Some of these results are doubtful; see the notes after them.", "structure": {"cell": {"a": 6.405, "b": 6.596, "c": 8.953, "alpha": 89.12, "beta": 85.43, "gamma": 64.46}, "sites": [["C", "2i", 0.0415, 0.161, 0.2564], ["C", "2i", 0.0273, 0.5822, 0.5394], ["C", "2i", 0.0989, 0.3132, 0.3265], ["C", "2i", 0.137, 0.8815, 0.6749], ["C", "2i", 0.2562, 0.7705, 0.5419], ["C", "2i", 0.4, 0.3506, -0.0048], ["C", "2i", 0.5085, 0.5723, 0.144], ["H", "2i", 0.1292, 0.0782, 0.1509], ["H", "2i", 0.2395, 0.3507, 0.2805], ["H", "2i", 0.2142, 0.4604, 1.0202], ["H", "2i", 0.3267, 0.6881, 0.1743], ["H", "2i", 0.3969, 0.8029, 0.4893], ["H", "2i", 0.4222, 0.1786, -0.02], ["H", "2i", 0.3898, 0.4361, 0.7622], ["O", "2i", 0.09, 0.142, 0.8576], ["O", "2i", 0.3618, 0.0748, 0.6791], ["O", "2i", 0.525, 0.3524, 0.1197], ["N", "2i", 0.2019, 0.6233, 0.4755], ["N", "2i", 0.2012, 0.0433, 0.7422]], "relaxed_in": "r²SCAN+rVV10", "starting_structure": "a measured one from the Crystallography Open Database"}, "values": {"electron_mass_mₑ": 2.6, "electron_masses_by_direction_mₑ": {"at 11° from [110]": 1.4, "at 13° from [1−10]": 2.9, "at 11° from the normal to the ab plane": 12}, "electron_density_of_states_mass_mₑ": 2.9, "effective_density_of_conduction_states_at_300_K_per_cm3": 1.2e+20, "conduction_bottom_at": "zone-boundary point k = (0.5, 0, 0.5)", "distance_to_the_next_conduction_band_eV": 0.61, "hole_mass_mₑ": 21, "hole_masses_by_direction_mₑ": {"at 17° from a": 9.2, "at 14° from c": 34, "at 6° from the normal to the ac plane": "over 50"}, "hole_density_of_states_mass_mₑ": 15, "effective_density_of_valence_states_at_300_K_per_cm3": 1.4e+21, "valence_top_at": "zone-boundary point k = (0.5, 0.5, 0.5)", "distance_to_the_next_valence_band_eV": 0.76}, "ground_state": {"method": "r²SCAN+rVV10", "program": "dft", "energy_above_hull_meV_per_atom": 429, "magnetic_order": "none"}, "notes_on_the_results": {"notes": ["The valence band comes within 0.02 eV of its top at the zone-boundary point k = (0.5, 0, 0.5) too.", "Holes, whose edge lies at the zone-boundary point k = (0.5, 0.5, 0.5): 9.22 mₑ at 17° from a, 34.1 at 14° from c and 140 at 6° from the normal to the ac plane, with a harmonic mean of 20.7. Their band comes within 0.02 eV of that edge at the zone-boundary point k = (0.5, 0, 0.5), where the gap counts as direct. Their density-of-states mass, with all bands and valleys, is 14.9 mₑ. At the edge's own wavevector, the next band lies 0.99 eV lower. Among the states within 0.1 eV of the edge, that vertical distance falls to about 0.76 eV.", "The gap of these bands, 1.49 eV, is well under HSE06's with spin–orbit coupling, 2.61, so their edges may be other states than the real ones, or have other shapes.", "The remaining notes are on the crystal's structure and ground state.", "Its volume ends 7% smaller than in the measured structure from which it began. The calculation leaves out thermal and zero-point expansion.", "In our tests on crystals of molecules, so narrow a gap in r²SCAN+rVV10 was typically 25 to 40% narrower than HSE06's, which may itself be too narrow."], "on_the_method": {"known_error": "We have no test on crystals of molecules or on bands as narrow as its holes', whose masses depend strongly on the functional, and whose real carriers often hop as small polarons."}}, "run_times": {"this_property": ["r²SCAN+rVV10 single point with band energies, 5 runs (38 atoms, 32 k-points): from 11 s (bands at 124 k-points) to 24 s (bands at 320 k-points) on 16 vCPUs, summing to 94 s.", "BoltzTraP2, band interpolation and Boltzmann transport (38 atoms, 2 bands, 462 irreducible k-points): 6 s on 4 vCPUs (AMD EPYC).", "Together these used 25 vCPU-minutes."]}}